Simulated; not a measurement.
{"material": "amorphous SiO₂/largely crystalline HfO₂ with an oxide layer of 75% In and 25% Ho", "family": "dipole layers between amorphous silica and largely crystalline hafnia", "design": {"dopant": "Ho", "codopant": "In", "share": 75}, "added_cations_1e14_per_cm2": {"Ho": 1.81, "In": 5.44}, "method": "Learned potentials made this structure. NEP89 quenched the two films, and PET-MAD relaxed them, and then, with every mass set to 25 u, melted the middle of the stack at 5000 K, held it at 3200 K for 4.5 ps, cooled it to 1400 K in 9 ps and then to 100 K, and relaxed it. r²SCAN in our DFT code at 500 eV (PAW, Γ point, dipole correction) then relaxed it for up to 12 steps, towards 0.12 eV/Å. Atoms tagged 0 stayed where the potentials put them, and those tagged 2 moved as one body. The undoped stacks' and crystalline oxides' values were calculated beforehand in our DFT code, with the same PAW files. A threshold shift is the vacuum step of a blank, which is the same stack with a layer of HfO₂, less this stack's. The learned potential is poor for open 4f shells, so it melted Y in place of Ho, and only the DFT relaxation tells the two apart. There Ho is trivalent, with its 4f electrons held in the core, so their levels are left out of the gap.", "check_against_measurements": "This method missed its check: for six elements, differences between mean shifts were 0.32 V off, where 0.25 was allowed and predicting no change gives 0.44. That supports a large change's direction, and not its size. The other quantities are unchecked. No measured shift was compared for Ho. No measured shift was compared for In.", "limits": "There is no silicon channel, gate metal or fixed charge, and the layer was put at the interface by hand. The potentials have no explicit long-range electrostatics. PET-MAD's energies favour large dipoles more than r²SCAN's do, so it probably exaggerates differences between layers. The slab's free faces can set its gap. The melt's height is fixed by an assumed volume for each oxide, which the added thickness mostly repeats.", "note": "This is one small glass. Its step scatters from glass to glass by 0.6 to 1.2 V, depending on the layer, so only the mean of many is a prediction. A state's shares are as our DFT code divides it among the atoms, and another division would give other shares.", "caution": "Some of these results are doubtful; see the notes after them.", "zero_of_the_shifts": "The blank only adds HfO₂ to HfO₂, which should shift nothing, yet its vacuum step lies 0.26 ± 0.05 V from that of the stack with no layer, for an unknown cause. So the zero of these shifts is unsure by about that much, and those from the blank were mostly more negative than the measured ones. This layer's mean shift is negative from the blank and positive from the stack with no layer, so the calculation doesn't show which way it moves a threshold.", "threshold_shift_of_all_cells_V": {"mean": -0.193, "standard_error": 0.067, "cells": 126, "mean_from_the_stack_with_no_layer": 0.059}, "r2SCAN": {"vacuum_step_hafnia_less_silica_eV": -2.059, "slab_gap_eV": 3.45, "highest_filled_state_shares": {"O": 0.95, "Si": 0.04, "Hf": 0.0, "In": 0.0, "Ho": 0.01}, "lowest_empty_state_shares": {"O": 0.52, "Si": 0.02, "Hf": 0.16, "In": 0.28, "Ho": 0.01}, "threshold_shift_V": 0.269, "largest_force_left_eV_per_angstrom": 0.428, "dopants": {"Ho": {"effective_coordination_number": 5.47, "oxygen_bond_angstrom": 2.273, "share_of_its_oxygens_on_Si": 0.5, "share_of_its_oxygens_on_Hf": 0.42}, "In": {"effective_coordination_number": 4.73, "oxygen_bond_angstrom": 2.121, "share_of_its_oxygens_on_Si": 0.42, "share_of_its_oxygens_on_Hf": 0.58}}, "Si_O_Si_bridges": 41, "oxygens_on_one_Si": 14, "O_O_bonds": 0}, "structure_from_the_learned_potentials": {"cell_angstrom": [10.5, 10.5, 29.0], "elements": "O O Si O Si O Si O O O O Si O Si O O Si O O O O O O Si O O O O Si O O O Si Si Si O O Si O O Si O Si O O Si Si O O Si O Si Si O Si Si O O O O O O O O O O O Si O O Si Si Hf O O Hf O Hf Hf O O O O O O Hf O Hf O O O O O Hf Hf O Hf Hf O O Hf Hf O O Hf Hf Hf O O Hf O Hf O O O O O O Hf Hf O O O Hf O Hf O O O O O O O O O O O O Hf O O O Hf Hf In O In In Ho In O O O O O O O In O Ho O O O In", "tags": "11100011000100101010111111001111011110100100110001010000101110011011010122222211221222221121222212211121121121211122221212121121112111112112112111111111111111111111", "positions_angstrom": [[6.331, 2.219, 9.91], [2.032, 3.262, 9.085], [6.868, 8.161, 16.119], [10.055, 2.446, 8.965], [4.059, 4.326, 6.015], [10.076, 6.903, 7.806], [0.941, 6.166, 10.829], [8.028, 0.796, 12.791], [9.13, 8.247, 5.928], [6.52, 6.773, 7.77], [8.006, 0.011, 5.86], [4.767, 9.218, 10.762], [5.602, 4.932, 5.949], [1.937, 6.441, 5.707], [1.236, 7.395, 9.749], [5.473, 0.71, 6.597], [6.738, 5.08, 12.236], [7.048, 4.171, 8.002], [7.509, 6.532, 12.219], [9.766, 10.467, 7.713], [8.851, 0.45, 10.191], [5.659, 8.116, 9.968], [3.718, 9.712, 9.608], [3.023, 0.654, 9.379], [4.739, 4.152, 9.622], [10.029, 6.812, 11.487], [3.003, 5.303, 5.169], [2.064, 6.485, 7.332], [8.878, 10.456, 11.733], [7.11, 4.2, 13.557], [0.207, 4.809, 10.184], [5.16, 5.53, 12.463], [3.913, 1.186, 6.441], [8.562, 7.406, 11.277], [6.344, 3.776, 9.477], [5.62, 0.054, 11.204], [2.718, 5.426, 10.137], [9.46, 9.825, 6.223], [7.054, 4.539, 10.734], [7.665, 1.368, 8.054], [1.809, 9.397, 5.964], [8.101, 7.541, 9.707], [6.841, 5.403, 6.946], [6.835, 9.361, 7.973], [8.471, 8.903, 11.88], [0.605, 3.287, 9.866], [6.793, 7.977, 8.828], [0.389, 10.054, 5.439], [3.007, 0.001, 5.732], [5.285, 1.64, 11.035], [3.948, 2.685, 5.723], [3.211, 4.397, 9.022], [1.074, 7.456, 8.167], [0.328, 6.162, 5.402], [9.141, 1.09, 8.729], [9.542, 6.713, 6.28], [2.325, 0.761, 12.671], [3.537, 4.511, 7.495], [3.772, 1.704, 10.367], [5.1, 2.682, 12.222], [5.125, 2.768, 14.967], [3.166, 1.264, 7.887], [1.465, 8.93, 7.527], [0.869, 2.576, 11.337], [4.173, 8.526, 12.086], [2.218, 7.992, 5.202], [10.482, 0.097, 12.141], [6.622, 3.408, 14.931], [8.254, 5.712, 6.166], [1.522, 0.504, 9.988], [6.946, 0.243, 7.103], [1.225, 0.975, 11.53], [9.87, 8.912, 23.394], [2.867, 2.415, 21.825], [8.116, 4.819, 23.821], [8.119, 1.005, 22.305], [9.865, 2.417, 21.822], [4.618, 1.005, 22.309], [3.327, 8.412, 16.478], [5.482, 7.652, 16.901], [2.867, 7.663, 21.809], [1.118, 10.057, 23.826], [8.152, 1.301, 20.158], [8.121, 10.061, 23.826], [9.869, 5.136, 22.006], [6.369, 8.914, 23.398], [6.367, 10.39, 22.016], [1.12, 6.251, 22.289], [8.174, 6.831, 20.063], [1.224, 8.977, 19.897], [4.615, 10.061, 23.831], [2.844, 1.073, 18.294], [9.874, 7.663, 21.806], [2.869, 3.668, 23.407], [6.368, 3.672, 23.402], [8.116, 2.375, 23.778], [2.929, 2.517, 19.712], [9.867, 3.67, 23.404], [9.87, 10.39, 22.01], [1.819, 5.991, 12.223], [6.316, 2.642, 19.711], [1.151, 5.144, 17.644], [4.62, 2.373, 23.782], [3.755, 8.912, 18.681], [6.303, 7.437, 19.603], [1.118, 1.004, 22.304], [9.836, 2.736, 19.441], [1.149, 6.375, 20.178], [1.118, 7.615, 23.764], [10.054, 7.7, 19.717], [1.119, 4.813, 23.822], [4.734, 5.579, 16.977], [6.19, 5.774, 18.41], [1.532, 9.125, 17.161], [6.368, 5.137, 22.001], [8.121, 7.621, 23.76], [6.364, 2.416, 21.822], [2.87, 5.134, 22.008], [2.778, 7.562, 19.727], [8.119, 6.254, 22.287], [7.431, 9.71, 16.418], [4.62, 4.818, 23.822], [9.614, 9.211, 18.425], [2.868, 8.912, 23.396], [8.091, 7.155, 16.6], [4.75, 0.107, 18.277], [1.114, 2.37, 23.779], [4.55, 6.677, 20.232], [4.575, 3.596, 19.298], [6.329, 1.437, 18.103], [6.37, 7.666, 21.808], [7.974, 3.74, 19.332], [9.953, 9.865, 15.037], [9.874, 4.12, 17.709], [6.615, 8.179, 14.536], [6.441, 4.604, 16.126], [4.622, 7.62, 23.76], [9.921, 1.277, 18.103], [3.19, 2.841, 15.304], [2.868, 10.388, 22.013], [10.377, 6.67, 18.062], [4.65, 1.148, 20.193], [4.619, 6.252, 22.287], [0.992, 10.5, 18.546], [1.356, 10.34, 14.266], [1.959, 1.383, 15.474], [8.054, 5.142, 17.6], [8.017, 0.093, 18.366], [10.245, 8.047, 16.288], [2.031, 6.207, 14.216], [6.386, 9.331, 19.025], [3.084, 4.21, 16.798], [1.35, 3.679, 19.168], [2.068, 8.379, 14.77], [1.056, 1.306, 20.191], [0.784, 5.986, 15.813], [2.633, 4.113, 13.944], [5.164, 7.394, 13.408], [4.307, 10.084, 16.39], [3.489, 4.134, 11.93], [7.73, 2.351, 15.405], [3.983, 6.607, 15.195], [2.968, 6.561, 17.845], [8.198, 0.463, 14.785]]}, "structure_after_r2SCAN": {"cell_angstrom": [10.5, 10.5, 29.0], "elements": "O O Si O Si O Si O O O O Si O Si O O Si O O O O O O Si O O O O Si O O O Si Si Si O O Si O O Si O Si O O Si Si O O Si O Si Si O Si Si O O O O O O O O O O O Si O O Si Si Hf O O Hf O Hf Hf O O O O O O Hf O Hf O O O O O Hf Hf O Hf Hf O O Hf Hf O O Hf Hf Hf O O Hf O Hf O O O O O O Hf Hf O O O Hf O Hf O O O O O O O O O O O O Hf O O O Hf Hf In O In In Ho In O O O O O O O In O Ho O O O In", "tags": "11100011000100101010111111001111011110100100110001010000101110011011010122222211221222221121222212211121121121211122221212121121112111112112112111111111111111111111", "positions_angstrom": [[6.421, 2.301, 9.986], [2.026, 3.288, 9.04], [7.077, 8.804, 15.823], [10.055, 2.446, 8.965], [4.059, 4.326, 6.015], [10.076, 6.903, 7.806], [0.932, 6.184, 10.819], [8.083, 1.017, 12.571], [9.13, 8.247, 5.928], [6.52, 6.773, 7.77], [8.006, 0.011, 5.86], [4.787, 9.273, 10.725], [5.602, 4.932, 5.949], [1.937, 6.441, 5.707], [1.248, 7.412, 9.755], [5.473, 0.71, 6.597], [6.686, 5.23, 12.164], [7.048, 4.171, 8.002], [7.422, 6.728, 12.189], [9.766, 10.467, 7.713], [8.899, 0.376, 10.134], [5.66, 8.13, 9.965], [3.751, 9.768, 9.575], [3.076, 0.721, 9.39], [4.764, 4.186, 9.62], [9.996, 6.806, 11.482], [3.003, 5.303, 5.169], [2.064, 6.485, 7.332], [8.986, 10.539, 11.691], [7.098, 4.451, 13.516], [0.183, 4.89, 10.067], [5.114, 5.658, 12.372], [3.913, 1.186, 6.441], [8.59, 7.517, 11.269], [6.366, 3.832, 9.485], [5.647, 0.1, 11.192], [2.722, 5.394, 10.179], [9.46, 9.825, 6.223], [7.074, 4.678, 10.696], [7.665, 1.368, 8.054], [1.809, 9.397, 5.964], [8.123, 7.642, 9.713], [6.841, 5.403, 6.946], [6.835, 9.361, 7.973], [8.618, 8.989, 11.942], [0.595, 3.365, 9.798], [6.793, 7.977, 8.828], [0.389, 10.054, 5.439], [3.007, 0.001, 5.732], [5.344, 1.702, 11.072], [3.948, 2.685, 5.723], [3.229, 4.403, 9.03], [1.074, 7.456, 8.167], [0.328, 6.162, 5.402], [9.141, 1.09, 8.729], [9.542, 6.713, 6.28], [2.401, 1.187, 12.654], [3.537, 4.511, 7.495], [3.86, 1.777, 10.339], [5.124, 2.735, 12.269], [5.235, 3.248, 15.262], [3.166, 1.264, 7.887], [1.465, 8.93, 7.527], [0.845, 2.743, 11.301], [4.169, 8.584, 12.034], [2.218, 7.992, 5.202], [10.568, 0.258, 12.117], [6.748, 3.836, 15.002], [8.254, 5.712, 6.166], [1.591, 0.614, 10.027], [6.946, 0.243, 7.103], [1.267, 1.178, 11.516], [10.256, 9.843, 22.945], [3.252, 3.346, 21.376], [8.501, 5.75, 23.372], [8.504, 1.936, 21.857], [10.25, 3.348, 21.373], [5.003, 1.936, 21.86], [3.694, 8.962, 16.124], [5.809, 8.315, 16.802], [3.252, 8.594, 21.36], [1.504, 10.988, 23.377], [8.514, 2.148, 19.746], [8.507, 10.992, 23.378], [10.254, 6.067, 21.557], [6.754, 9.845, 22.949], [6.752, 11.321, 21.568], [1.505, 7.182, 21.84], [8.523, 7.826, 19.706], [1.56, 9.902, 19.411], [5.0, 10.992, 23.382], [3.403, 2.073, 17.712], [10.259, 8.594, 21.357], [3.254, 4.599, 22.958], [6.753, 4.603, 22.953], [8.502, 3.306, 23.329], [3.332, 3.444, 19.207], [10.252, 4.6, 22.955], [10.255, 11.321, 21.561], [1.76, 5.996, 12.242], [6.746, 3.511, 19.274], [1.474, 5.983, 17.636], [5.005, 3.304, 23.333], [4.123, 9.867, 18.31], [6.656, 8.335, 19.163], [1.504, 1.935, 21.855], [10.242, 3.519, 19.106], [1.507, 7.284, 19.665], [1.504, 8.546, 23.316], [10.392, 8.641, 19.29], [1.504, 5.744, 23.373], [5.089, 6.066, 17.075], [6.713, 6.529, 18.209], [1.881, 9.647, 16.818], [6.754, 6.068, 21.552], [8.506, 8.552, 23.311], [6.749, 3.347, 21.373], [3.256, 6.064, 21.559], [3.124, 8.545, 19.314], [8.504, 7.185, 21.838], [7.519, 10.377, 16.139], [5.005, 5.748, 23.374], [9.96, 10.015, 17.886], [3.253, 9.843, 22.948], [8.369, 7.841, 16.147], [5.204, 0.916, 17.695], [1.499, 3.301, 23.33], [4.911, 7.579, 19.793], [5.028, 4.595, 18.708], [6.744, 2.304, 17.712], [6.756, 8.597, 21.359], [8.437, 4.608, 19.078], [10.132, 10.412, 14.87], [10.325, 4.782, 17.413], [6.62, 8.796, 14.299], [6.75, 5.129, 16.075], [5.007, 8.551, 23.311], [10.275, 2.062, 17.728], [3.275, 3.222, 15.57], [3.254, 11.319, 21.564], [10.368, 7.33, 17.79], [5.012, 2.159, 19.739], [5.004, 7.183, 21.838], [1.422, 11.38, 17.868], [1.597, 10.79, 14.285], [1.853, 1.778, 15.746], [8.538, 5.954, 17.326], [8.403, 0.931, 17.929], [10.544, 8.595, 15.958], [2.367, 6.566, 14.1], [6.756, 10.256, 18.674], [3.167, 4.755, 16.904], [1.628, 4.601, 19.188], [2.398, 8.831, 14.498], [1.572, 2.112, 19.634], [1.152, 6.651, 15.725], [2.838, 4.396, 14.083], [5.413, 7.586, 13.257], [4.568, 10.729, 15.928], [3.482, 4.17, 12.0], [7.923, 2.79, 15.308], [4.3, 7.005, 15.103], [3.343, 7.314, 17.608], [8.373, 0.978, 14.529]]}, "notes_on_the_results": {"known_limit": "Where our DFT code holds a lanthanide's 4f shell in the core, it uses pslibrary's PAW files with an added f projector. That projector was set by agreement with VASP, so a repeat in VASP isn't wholly independent. "}, "run_times": ["melt and quench of 2 cells with the learned potential PET-MAD, 64 runs (164 atoms): 1,989 to 6,169 s each on 4 vCPUs (AMD EPYC, Intel Xeon).", "r²SCAN relaxation in our DFT code, 128 runs (164 atoms): 141 to 1,187 s each on 16 vCPUs (AMD EPYC, Intel Xeon).", "HSE06 single point in our DFT code, 4 runs (164 atoms): 423 to 1,317 s each on 16 vCPUs (AMD EPYC, Intel Xeon)."]}